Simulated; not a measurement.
{"series": "Pd through openings in monolayer 1T-HfS₂", "what_changes": "the opening", "about": "These values are gathered from the members' own records, and the series may have further members that aren't given here. A pair of members is compared in the methods that have both. The methods disagree on it if two put it in opposite orders, each by more than any stated margin, and it's otherwise too close to tell if one is within that margin. Signs are counted likewise. A percentage is null where the mean size is within the margin. Agreement between methods doesn't show that they're right.", "quantities": [{"quantity": "the barrier for one neutral atom to pass through, from where it lands on the upper face (0 where it falls into the opening; a low one can hide a deep trap, as it leaves out the energy to get away), in eV", "methods_and_checks": ["Plane-wave PAW DFT in our DFT code, on a neutral, free-standing sheet. r²SCAN+rVV10 (in TaS₂ and NbS₂, rev-vdW-DF2) relaxed the minima and paths, which the learned potential PET-MAD-S 1.6 proposed, and the other functionals are single points at its structures. The barriers are unchecked, as we found no measured one for a metal's passage through a known opening. Against related measurements, mostly on supported sheets or bulk crystals, r²SCAN+rVV10 missed two of our marks. Taking a top under the free atom's energy plus 0.3 eV as passable, it gave 4 of 5 reported outcomes (3 of them inferred with DFT's help), but not the only one that was blocked, Au at bilayer silica. For K on graphene it gave a binding 46% (0.46 eV) stronger, and a height just over 7% lower, than those on graphite, against marks of 25% and 7%. It met our marks on 6 bond lengths in graphene's holes (1.2% off on average; 4 are EXAFS fits of N-doped carbon powders) and on adatoms' sites and magnetism (5 of 6 right, but not Co's site). The search can miss a lower path or minimum. A second one, with other random starts and twice the effort, moved 5 of 58 random cases' barriers by over 0.1 eV: one down by 0.4 eV (53%), and four up by 8 to 14%. Another learned potential led DFT to a barrier over 0.1 eV lower in 2 of 27 (by 4 to 5%), and to such a deeper minimum in 1 of 28 (by 7% of its binding). Cells about twice as large moved 10 barriers by 0.05 eV on average (1.5% of their mean, but 45% of the smallest), and their binding energies by up to 7%, though the cases that depend most on the k-mesh weren't among them. In 4 cases VASP, on the same structures, differed by up to 0.02 eV in the barrier (at most 8%) and up to 0.13 eV in the binding energy (29% of that one)."], "members": [{"member": "no defect", "note": "The finer k-mesh moved r²SCAN+rVV10's barrier from 2.55 to 2.85 eV, so it probably depends on the cell's size too.", "r²SCAN+rVV10": 2.85, "HSE06+rVV10": 2.98, "rev-vdW-DF2": 2.61, "RPBE": 2.74}, {"member": "one S vacancy in the upper face", "r²SCAN+rVV10": 2.73, "HSE06+rVV10": 2.69, "rev-vdW-DF2": 2.45, "RPBE": 2.68}, {"member": "two S vacancies, one in each face and as close as they can be", "note": "In r²SCAN+rVV10 the opening holds the atom 1.7 eV more tightly than the perfect sheet does, so getting away costs more than passing.", "r²SCAN+rVV10": 1.38, "HSE06+rVV10": 1.41, "rev-vdW-DF2": 1.31, "RPBE": 1.55}], "agreement": {"margin": 0.1, "all methods": {"on_each_member's_sign": {"agree": 3, "disagree": 0}, "on_each_pair's_order": {"agree": 2, "disagree": 0, "too_close_to_tell": 1}}, "HSE06+rVV10 against r²SCAN+rVV10": {"on_each_member's_sign": {"agree": 3, "disagree": 0}, "on_each_pair's_order": {"agree": 3, "disagree": 0}, "mean_difference": 0.04, "mean_absolute_difference_as_percent_of_the_mean_size": 2.9, "mean_absolute_difference_in_changes_between_members_as_percent_of_their_mean_size": 11.6}, "rev-vdW-DF2 against r²SCAN+rVV10": {"on_each_member's_sign": {"agree": 3, "disagree": 0}, "on_each_pair's_order": {"agree": 3, "disagree": 0}, "mean_difference": -0.197, "mean_absolute_difference_as_percent_of_the_mean_size": 8.5, "mean_absolute_difference_in_changes_between_members_as_percent_of_their_mean_size": 14.3}, "RPBE against r²SCAN+rVV10": {"on_each_member's_sign": {"agree": 3, "disagree": 0}, "on_each_pair's_order": {"agree": 2, "disagree": 0, "too_close_to_tell": 1}, "mean_difference": 0.00333, "mean_absolute_difference_as_percent_of_the_mean_size": 4.7, "mean_absolute_difference_in_changes_between_members_as_percent_of_their_mean_size": 19.0}}}, {"quantity": "the atom's binding energy in the deepest minimum that was found at the opening with the sheet's atoms in their places, from the free atom (positive where it binds), in eV", "methods_and_checks": ["Plane-wave PAW DFT in our DFT code, on a neutral, free-standing sheet. r²SCAN+rVV10 (in TaS₂ and NbS₂, rev-vdW-DF2) relaxed the minima and paths, which the learned potential PET-MAD-S 1.6 proposed, and the other functionals are single points at its structures. The barriers are unchecked, as we found no measured one for a metal's passage through a known opening. Against related measurements, mostly on supported sheets or bulk crystals, r²SCAN+rVV10 missed two of our marks. Taking a top under the free atom's energy plus 0.3 eV as passable, it gave 4 of 5 reported outcomes (3 of them inferred with DFT's help), but not the only one that was blocked, Au at bilayer silica. For K on graphene it gave a binding 46% (0.46 eV) stronger, and a height just over 7% lower, than those on graphite, against marks of 25% and 7%. It met our marks on 6 bond lengths in graphene's holes (1.2% off on average; 4 are EXAFS fits of N-doped carbon powders) and on adatoms' sites and magnetism (5 of 6 right, but not Co's site). The search can miss a lower path or minimum. A second one, with other random starts and twice the effort, moved 5 of 58 random cases' barriers by over 0.1 eV: one down by 0.4 eV (53%), and four up by 8 to 14%. Another learned potential led DFT to a barrier over 0.1 eV lower in 2 of 27 (by 4 to 5%), and to such a deeper minimum in 1 of 28 (by 7% of its binding). Cells about twice as large moved 10 barriers by 0.05 eV on average (1.5% of their mean, but 45% of the smallest), and their binding energies by up to 7%, though the cases that depend most on the k-mesh weren't among them. In 4 cases VASP, on the same structures, differed by up to 0.02 eV in the barrier (at most 8%) and up to 0.13 eV in the binding energy (29% of that one)."], "members": [{"member": "no defect", "note": "The finer k-mesh moved r²SCAN+rVV10's barrier from 2.55 to 2.85 eV, so it probably depends on the cell's size too.", "r²SCAN+rVV10": 3.67, "HSE06+rVV10": 3.26, "rev-vdW-DF2": 3.41, "RPBE": 2.5}, {"member": "one S vacancy in the upper face", "r²SCAN+rVV10": 5.38, "HSE06+rVV10": 4.9, "rev-vdW-DF2": 4.79, "RPBE": 3.9}, {"member": "two S vacancies, one in each face and as close as they can be", "r²SCAN+rVV10": 5.39, "HSE06+rVV10": 4.84, "rev-vdW-DF2": 4.98, "RPBE": 4.05}], "agreement": {"margin": 0.1, "all methods": {"on_each_member's_sign": {"agree": 3, "disagree": 0}, "on_each_pair's_order": {"agree": 2, "disagree": 0, "too_close_to_tell": 1}}, "HSE06+rVV10 against r²SCAN+rVV10": {"on_each_member's_sign": {"agree": 3, "disagree": 0}, "on_each_pair's_order": {"agree": 2, "disagree": 0, "too_close_to_tell": 1}, "mean_difference": -0.48, "mean_absolute_difference_as_percent_of_the_mean_size": 10.0, "mean_absolute_difference_in_changes_between_members_as_percent_of_their_mean_size": 8.1}, "rev-vdW-DF2 against r²SCAN+rVV10": {"on_each_member's_sign": {"agree": 3, "disagree": 0}, "on_each_pair's_order": {"agree": 2, "disagree": 0, "too_close_to_tell": 1}, "mean_difference": -0.42, "mean_absolute_difference_as_percent_of_the_mean_size": 8.7, "mean_absolute_difference_in_changes_between_members_as_percent_of_their_mean_size": 19.2}, "RPBE against r²SCAN+rVV10": {"on_each_member's_sign": {"agree": 3, "disagree": 0}, "on_each_pair's_order": {"agree": 2, "disagree": 0, "too_close_to_tell": 1}, "mean_difference": -1.33, "mean_absolute_difference_as_percent_of_the_mean_size": 27.6, "mean_absolute_difference_in_changes_between_members_as_percent_of_their_mean_size": 18.0}}}]}